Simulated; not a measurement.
{"formula": "Zr3TiSb2P2", "space_group": "P3m1", "property": "plasma frequency and Fermi velocity", "method": {"name": "r²SCAN", "program": "The DFT code and BoltzTraP2 26.3.1", "known_error": "In our tests on 28 metals, its plasma frequencies missed the measured ones by 13% in the median and were mostly too high, most of all in the magnets Fe and FeSn, at 1.7 and 2.6 times the measured."}, "notes": ["BoltzTraP2 interpolated the bands from 2888 irreducible k-points. The sums over the Fermi surface are at 300 K, without spin–orbit coupling. The plasma frequency is Drude's, unscreened. All electrons are taken to have one mean free path λ, which isn't calculated. Correlations that make electrons heavier are left out."], "structure": {"cell": {"a": 3.795, "c": 13.135}, "sites": [["Zr", "1a", 0, 0, 0], ["Zr", "1a", 0, 0, 0.3014], ["Zr", "1b", "1/3", "2/3", 0.5132], ["Ti", "1b", "1/3", "2/3", 0.8022], ["Sb", "1a", 0, 0, 0.6651], ["Sb", "1b", "1/3", "2/3", 0.1507], ["P", "1c", "2/3", "1/3", 0.4073], ["P", "1c", "2/3", "1/3", 0.8924]], "relaxed_in": "r²SCAN", "starting_structure": "a calculated one from the Open Quantum Materials Database"}, "values": {"plasma_frequency_eV": 2.31, "rms_fermi_velocity_1e5_m_per_s": 3.79, "resistivity_times_mean_free_path_1e-16_ohm_m2": 38.5, "lowest_plasma_frequency_eV": 1.99, "highest_plasma_frequency_eV": 2.46, "resistivity_times_mean_free_path_along_best_axis_1e-16_ohm_m2": 33.6, "resistivity_times_mean_free_path_along_worst_axis_1e-16_ohm_m2": 54.6}, "ground_state": {"method": "r²SCAN", "program": "dft", "energy_above_hull_meV_per_atom": 8, "magnetic_order": "none"}, "notes_on_the_results": {"notes": ["The plasma frequency is 2.46 eV in the ab plane and 1.99 along c, with a root mean square of 2.31. On their own k-mesh, these sums have 0.29 states per eV and atom at the Fermi level.", "The resistivity times λ is 33.6 × 10⁻¹⁶ Ω m² in the ab plane and 54.6 along c, with a harmonic mean of 38.5."]}, "run_times": {"this_property": ["r²SCAN single point with band energies (8 atoms, 324 k-points, bands at 69 k-points): 20 s on 4 vCPUs (AMD EPYC).", "r²SCAN single point with band energies, 9 runs (8 atoms, 324 k-points): from 14 s (bands at 147 k-points) to 51 s (bands at 1,444 k-points) on 16 vCPUs, summing to 4.3 min.", "BoltzTraP2, band interpolation and Boltzmann transport, 5 runs (8 atoms, 8 bands): from 3 s (69 irreducible k-points) to 71 s (2,888 irreducible k-points) on 4 vCPUs (AMD EPYC), summing to 90 s.", "Together these used 76 vCPU-minutes."]}}